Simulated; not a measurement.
{"formula": "Ca5Hg3", "space_group": "I4/mcm", "property": "Bader charges", "method": {"name": "r²SCAN, with Bader's analysis of an all-electron density by linearised augmented plane waves (LAPW), on the structure that was relaxed by PAW", "program": "The DFT code, after a first analysis in the DFT code", "known_error": "LAPW is used since a first analysis by PAW showed a very flat density between the atoms. There a small change of the density can create, remove or multiply the electrons outside the atoms, and the DFT code warns that even a small error or strain can change an atom's charge by over 1 e. We give no figure for LAPW's own error, and these values are for one functional, one volume and one k-mesh, and for its default basis. A larger basis can still change or remove a faint maximum."}, "notes": ["Sites are numbered by element in the order of the structure's list, and are given only where an element's atoms differ by 0.05 e or more.", "A Bader charge is not an oxidation state: in a salt it's usually smaller, and in an alloy it also counts how the atoms share the space.", "Our own script averages the atoms' charges, and gives any maximum of the density on a bond between two like atoms of a non-metal or metalloid to those atoms.", "Electrons between the atoms, as in an electride, count as an atom's unless the density has a maximum there.", "The values leave out spin–orbit coupling."], "caution": "The crystal's structure or ground state is in some doubt; see the notes after the results.", "structure": {"cell": {"a": 8.181, "c": 14.667}, "sites": [["Ca", "4c", 0, 0, 0], ["Ca", "16l", 0.1659, 0.6659, 0.1469], ["Hg", "4a", 0, 0, 0.25], ["Hg", "8h", 0.3676, 0.8676, 0]], "relaxed_in": "r²SCAN", "starting_structure": "a measured one from the Crystallography Open Database"}, "values": {"mean_charges_e": {"Ca": 1.28, "Hg": -2.12}, "charges_of_unlike_sites_e": {"Hg1": -2.5, "Hg2": -1.93}, "mean_basin_volumes_Å3": {"Ca": 17.8, "Hg": 51.7}, "electrons_outside_the_atoms_per_formula_unit": 0.06}, "ground_state": {"method": "r²SCAN", "program": "dft", "energy_above_hull_meV_per_atom": 8, "magnetic_order": "none"}, "notes_on_the_results": {"notes": ["The density has maxima away from the nuclei, whose 0.06 electrons per formula unit belong to no atom.", "Those maxima are faint: on the way to a nearby nucleus the density falls by at most 0.15%. The charges of a formula unit's atoms add up to the electrons outside the atoms, and so depend on them too.", "No other run in this record confirms LAPW's figures.", "The remaining notes are on the crystal's structure and ground state.", "Learned potentials relaxed some other structures of this formula and put them higher, and DFT didn't calculate them, so one may still be lower."]}, "run_times": {"this_property": ["r²SCAN single point with Bader charges (16 atoms, 200 k-points): 16 s on 16 vCPUs (AMD EPYC).", "r²SCAN all-electron LAPW single point with Bader charges (16 atoms, 200 k-points): 7.5 min on 4 vCPUs (Intel Xeon).", "Together these used 34 vCPU-minutes."]}}